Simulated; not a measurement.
{"material": "amorphous B₅₅Zr₂₁Si₁₈Al₆ oxynitride with 39% N", "family": "silicate glasses and oxynitrides", "design": {"base": "B", "second": "Al", "second_percent": 6, "third": "Si", "third_percent": 18, "fourth": "Zr", "fourth_percent": 21, "nitrogen": 39}, "nominal_atomic_percent": {"Al": 2.48, "B": 22.74, "N": 22.87, "O": 35.78, "Si": 7.44, "Zr": 8.68}, "method": "One cell of this glass, which learned potentials quenched from the melt and DFT then relaxed. One cell's values scatter about the glass's. Springs kept the hot anions from pairing. So fast a quench leaves more disorder than a real glass has, and the composition may really crystallise or unmix. VASP then calculated the cells in r²SCAN+rVV10 at one k-point, without spin. A cell counts as relaxed if no force is over 0.15 eV/Å. A learned potential proposes how the ions follow a strain or a field, and directions in which it slides are pinned. That can leave one cell's modulus a fifth too high. The moduli are Voigt's averages, an upper bound. Neighbours are counted within 1.32 times the cation's usual distance to its three nearest anions, and their means are over the cations. The mean bond length averages each kind of bond's median. The formation energy is from the elements' crystals and molecules, whose runs had their own cutoff and k-meshes, with no correction. The electrons' responses are plain r²SCAN's. The spectrum is of independent electrons on a finer mesh, with the empty bands raised by HSE06's shift. Tauc's line is fitted where α is 30,000 to 200,000 per cm, and no gap is given where it ends well below the cells' lowest transitions. The index is at 633 nm, from ε∞ in a finite field, with that spectrum's dispersion.", "check_against_measurements": {"summary": "Against measurements on dense films and bulk glasses of oxides and oxynitrides, this method's mean error, and its root-mean-square error in a change, were: density 1% low and 5% (45 cases); Young's modulus 18% low and 21% (29 cases); index 1% high and 3% (34 cases); dielectric constant κ 3% low and 37% (76 cases); Tauc gap 13% low and 23% (31 cases, and 1 with no value). Over amorphous materials of all sorts, they were 1% high and 2% for 50 bond lengths, and 1% high and 13% for 53 coordination numbers. No formation energy or thermal conductivity was compared.", "properties": {"density": {"bar": "met", "least_change_taken_as_resolved": "12%"}, "Young's modulus": {"bar": "missed, with an error in a change of 21% (23% among films), against a bar of 11% and 64% for predicting no change", "least_change_taken_as_resolved": "26%"}, "refractive index": {"bar": "missed, with an error in a change of 4.1% among films, against a bar of 3.5% and 19% for predicting no change", "least_change_taken_as_resolved": "7%"}, "dielectric constant κ": {"bar": "missed, with an error in a change of 37% (45% among films), against a bar of 15% and 90% for predicting no change", "least_change_taken_as_resolved": "57%"}, "Tauc gap": {"bar": "missed, with an error in a change of 23%, against a bar of 9% and 39% for predicting no change", "least_change_taken_as_resolved": "26%"}, "mean bond length": {"bar": "missed, with an error in a change of 2.7% among films, against a bar of 2% and 22% for predicting no change", "least_change_taken_as_resolved": "4%"}, "mean coordination number": {"bar": "missed, with an error in a change of 13% (15% among films), against a bar of 10% and 69% for predicting no change", "least_change_taken_as_resolved": "17%"}}}, "atoms_in_the_cell": {"Al": 3, "B": 22, "N": 23, "O": 35, "Si": 8, "Zr": 8}, "density_g_per_cm3": 3.239, "youngs_modulus_gpa": 113.01, "mean_coordination": 3.829, "mean_bond_length_angstrom": 1.726, "formation_energy_ev_per_atom": -2.122, "static_dielectric_constant": 9.467, "refractive_index": 1.931, "tauc_gap_ev": 3.847, "bulk_modulus_gpa": 96.347, "shear_modulus_gpa": 43.315, "electronic_dielectric_constant": 3.603, "hse06_gap_between_levels_at_gamma_ev": 4.042, "failures": [], "structure_from_the_learned_potential": {"cubic_cell_side_angstrom": 10.341, "positions_angstrom": {"Al": [[7.256, 3.312, 7.73], [9.247, 9.108, 0.317], [2.383, 4.405, 5.3]], "B": [[1.01, 7.986, 8.906], [2.809, 4.776, 2.569], [2.472, 7.148, 3.422], [9.193, 9.116, 3.118], [10.096, 4.691, 9.727], [5.284, 1.115, 7.85], [3.081, 2.284, 3.345], [0.444, 6.543, 6.02], [3.102, 0.635, 6.715], [3.258, 6.992, 8.733], [2.45, 3.076, 0.842], [5.265, 9.756, 6.016], [4.861, 6.057, 3.157], [6.299, 1.942, 10.085], [0.75, 6.485, 1.882], [9.902, 0.725, 9.068], [2.966, 0.713, 1.566], [5.629, 9.876, 9.865], [2.011, 5.572, 0.19], [3.809, 4.654, 9.23], [8.759, 5.449, 2.094], [5.168, 8.13, 7.923]], "N": [[2.736, 8.372, 4.093], [9.14, 0.509, 10.14], [9.694, 5.595, 6.118], [5.648, 0.849, 9.267], [0.335, 0.938, 8.027], [6.404, 1.952, 1.222], [10.102, 8.116, 9.287], [2.269, 7.934, 8.508], [7.622, 7.238, 5.262], [7.93, 7.869, 0.069], [2.83, 1.945, 7.103], [5.647, 2.41, 7.238], [4.117, 4.076, 5.643], [7.119, 3.023, 9.556], [7.845, 7.025, 7.713], [5.391, 8.582, 9.254], [3.38, 6.065, 3.078], [3.219, 4.19, 8.087], [4.445, 0.18, 6.968], [0.478, 7.952, 6.28], [2.404, 4.474, 1.229], [5.528, 4.773, 3.029], [5.779, 8.596, 6.708]], "O": [[5.56, 10.042, 4.735], [5.608, 7.232, 3.356], [5.848, 6.392, 0.671], [9.953, 3.361, 9.955], [1.092, 6.914, 3.12], [1.001, 3.55, 6.071], [8.151, 4.321, 1.625], [1.772, 6.042, 5.704], [7.059, 4.659, 6.377], [6.06, 9.504, 0.853], [10.033, 5.662, 1.656], [1.588, 6.751, 0.843], [7.795, 8.911, 3.175], [3.002, 2.164, 1.776], [9.195, 1.675, 2.595], [9.998, 9.416, 4.176], [2.142, 2.484, 10.049], [2.205, 1.293, 3.824], [2.568, 3.75, 3.545], [1.068, 5.096, 9.502], [9.079, 3.617, 4.487], [8.993, 3.216, 7.225], [7.089, 1.949, 4.114], [2.112, 10.103, 6.196], [9.528, 1.275, 5.248], [3.279, 5.978, 9.702], [8.304, 9.603, 6.799], [4.042, 0.084, 2.035], [8.116, 6.359, 2.846], [9.899, 9.044, 1.953], [4.486, 2.139, 3.669], [9.037, 5.488, 9.423], [4.274, 7.049, 7.753], [4.655, 4.075, 10.072], [1.818, 0.07, 1.342]], "Si": [[4.07, 3.139, 7.063], [8.741, 2.054, 4.088], [8.72, 7.067, 9.159], [8.046, 5.991, 6.347], [6.277, 7.879, 0.244], [7.423, 8.286, 6.614], [7.21, 7.412, 3.659], [9.753, 3.891, 5.957]], "Zr": [[10.168, 10.071, 6.328], [2.502, 8.069, 6.176], [1.517, 9.84, 3.271], [1.405, 2.875, 8.247], [8.577, 2.33, 0.758], [5.761, 3.578, 4.67], [6.124, 4.365, 1.025], [5.772, 0.631, 2.878]]}}, "structure_relaxed_by_dft": {"cubic_cell_side_angstrom": 10.338, "positions_angstrom": {"Al": [[7.27, 3.292, 7.732], [9.258, 9.104, 0.341], [2.394, 4.423, 5.294]], "B": [[1.017, 8.025, 8.933], [2.829, 4.796, 2.555], [2.474, 7.144, 3.411], [9.195, 9.097, 3.141], [10.091, 4.689, 9.721], [5.274, 1.097, 7.857], [3.08, 2.309, 3.331], [0.438, 6.551, 6.039], [3.085, 0.642, 6.697], [3.251, 7.041, 8.737], [2.455, 3.106, 0.828], [5.25, 9.741, 6.0], [4.873, 6.056, 3.134], [6.305, 1.915, 10.094], [0.74, 6.48, 1.876], [9.903, 0.714, 9.078], [2.938, 0.737, 1.537], [5.633, 9.853, 9.874], [2.012, 5.588, 0.185], [3.801, 4.691, 9.189], [8.756, 5.428, 2.104], [5.18, 8.135, 7.921]], "N": [[2.699, 8.373, 4.086], [9.117, 0.495, 10.137], [9.691, 5.592, 6.136], [5.644, 0.823, 9.272], [0.361, 0.936, 8.048], [6.431, 1.929, 1.232], [10.096, 8.132, 9.288], [2.277, 8.004, 8.532], [7.618, 7.239, 5.289], [7.947, 7.852, 0.108], [2.834, 1.949, 7.108], [5.648, 2.39, 7.252], [4.131, 4.063, 5.624], [7.116, 3.008, 9.571], [7.835, 7.032, 7.735], [5.414, 8.557, 9.264], [3.4, 6.08, 3.061], [3.219, 4.222, 8.044], [4.428, 0.179, 6.946], [0.478, 7.947, 6.326], [2.404, 4.5, 1.215], [5.518, 4.759, 2.999], [5.788, 8.614, 6.718]], "O": [[5.516, 10.003, 4.7], [5.633, 7.222, 3.351], [5.859, 6.376, 0.696], [9.943, 3.355, 9.937], [1.098, 6.849, 3.127], [1.011, 3.553, 6.033], [8.145, 4.304, 1.635], [1.782, 6.056, 5.709], [7.069, 4.648, 6.407], [6.052, 9.482, 0.883], [10.016, 5.66, 1.633], [1.57, 6.772, 0.829], [7.798, 8.894, 3.187], [2.993, 2.188, 1.766], [9.214, 1.654, 2.603], [9.992, 9.387, 4.208], [2.152, 2.513, 10.026], [2.209, 1.319, 3.831], [2.571, 3.771, 3.535], [1.068, 5.092, 9.487], [9.048, 3.609, 4.488], [9.015, 3.206, 7.23], [7.089, 1.893, 4.116], [2.096, 10.106, 6.158], [9.543, 1.276, 5.253], [3.266, 6.007, 9.679], [8.304, 9.62, 6.822], [4.016, 0.093, 1.991], [8.142, 6.317, 2.906], [9.909, 9.025, 1.976], [4.493, 2.134, 3.639], [9.035, 5.487, 9.414], [4.249, 7.088, 7.737], [4.643, 4.103, 10.031], [1.771, 0.107, 1.339]], "Si": [[4.079, 3.14, 7.053], [8.735, 2.034, 4.093], [8.724, 7.071, 9.173], [8.043, 5.988, 6.374], [6.291, 7.861, 0.262], [7.432, 8.296, 6.632], [7.229, 7.392, 3.678], [9.757, 3.889, 5.947]], "Zr": [[10.178, 10.064, 6.354], [2.512, 8.067, 6.178], [1.499, 9.876, 3.283], [1.383, 2.888, 8.235], [8.59, 2.311, 0.761], [5.761, 3.552, 4.624], [6.12, 4.341, 0.988], [5.755, 0.569, 2.859]]}}, "run_times": ["melt and quench on the learned potential PET-MAD-S 1.6 (with VASP's single points, to correct its pressure), 6 runs (97 to 102 atoms): 5,649 to 7,595 s each on 4 vCPUs (AMD EPYC).", "r²SCAN+rVV10 relaxation in VASP, 6 runs (97 to 102 atoms): 227 to 694 s each on 16 vCPUs (AMD EPYC, Intel Xeon).", "r²SCAN response to a field in VASP, 4 runs (97 to 99 atoms): 732 to 1,732 s each on 16 vCPUs (AMD EPYC, Intel Xeon).", "r²SCAN+rVV10 force constants in VASP, 4 runs (97 to 99 atoms): 582 to 762 s each on 16 vCPUs (AMD EPYC, Intel Xeon).", "r²SCAN+rVV10 elastic constants in VASP, 5 runs (97 to 99 atoms): 701 to 838 s each on 16 vCPUs (AMD EPYC, Intel Xeon).", "HSE06 levels in VASP, 4 runs (97 to 99 atoms): 148 to 256 s each on 16 vCPUs (AMD EPYC).", "r²SCAN optical spectrum in VASP, 4 runs (97 to 99 atoms): 397 to 701 s each on 16 vCPUs (AMD EPYC, Intel Xeon).", "r²SCAN+rVV10 elastic constants in VASP, with no result: 1,032 s on 16 vCPUs (AMD EPYC)."]}